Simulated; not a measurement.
{"formula": "Ba2Zn2AsPO", "space_group": "Cm", "property": "relaxed structure and formation energy", "method": {"name": "r²SCAN", "program": "dft", "known_error": "On compounds other than oxides and halides in our tests, it missed measured formation enthalpies by 0.06 eV per atom and volumes by 1.6% on average. Its competing phases and elements may have used any of our builds. Put on one zero, their energies agreed within 0.13 meV per atom in nine of ten, but about one magnetic run in fifty ended in another state."}, "notes": ["A learned potential took the relaxation's first steps, and DFT finished it. No distortion of lower symmetry was looked for, except any that an order of spins or orbitals brings, so the crystal may be unstable against one.", "The hull is built from a list of measured and predicted phases of these elements, in the same method. Most of those were relaxed by a learned potential and then loosely by DFT, which in a few left the potential's cell as it was.", "A label such as Ba1 counts that element's sites, in the structure's order.", "Our list of phases has no other structure of this formula, so none was compared.", "The gap of an oxide of Zn, Cd, In or tetravalent Sn in r²SCAN is often half the real one."], "values": {"formation_energy_eV_per_atom": -1.401, "energy_above_hull_meV_per_atom": 37, "cohesive_energy_eV_per_atom": 3.7, "band_gap_eV": 1.15, "gap_is_direct": false, "least_direct_gap_eV": 1.18, "density_g_per_cm3": 5.65, "volume_Å3_per_atom": 22.14, "magnetic_order": "none", "dimensions_of_bonding": 3, "is_polar": true, "nearest_neighbours_Å": {"Zn–O": 2.07, "Zn–P": 2.41, "Zn–As": 2.47, "Ba–O": 2.77}, "neighbours": {"Ba1": "2 O at 2.77 Å (95° apart), 3 P (1 at 3.27 and 2 at 3.47 Å), 2 Zn at 3.36 Å and 2 As at 3.44 Å [1 more As at 4.07 Å]", "Ba2": "2 O at 2.81 Å (93° apart), 3 As (1 at 3.28 and 2 at 3.46 Å), 2 Zn at 3.43 Å and 2 P at 3.47 Å [1 more P at 4.04 Å]", "Zn1": "1 O at 2.07 Å, 2 P at 2.41 Å and 1 As at 2.66 Å [ZnOP₂As tetrahedron, angles 104 to 116°]", "Zn2": "1 O at 2.08 Å, 2 As at 2.47 Å and 1 P at 2.52 Å [ZnOAs₂P tetrahedron]", "As": "3 Zn (2 at 2.47 and 1 at 2.66 Å) and 5 Ba (1 at 3.28, 2 at 3.44 and 2 at 3.46 Å)", "P": "3 Zn (2 at 2.41 and 1 at 2.52 Å) and 5 Ba (1 at 3.27 and 4 at 3.47 Å)", "O": "2 Zn at 2.07 and 2.08 Å (178° apart) and 4 Ba (2 at 2.77 and 2 at 2.81 Å)"}, "shortest_distances_of_other_pairs_Å": {"Zn–Zn": 3.06, "Ba–Ba": 3.81}, "lowest_mixture_of_other_formulas": [{"formula": "Ba2ZnAs2", "space_group": "Ibam", "share_of_atoms": 0.357, "formation_energy_eV_per_atom": -1.166, "structure_is_from": "the Materials Project"}, {"formula": "Ba3(PO4)2", "space_group": "R-3m", "share_of_atoms": 0.232, "formation_energy_eV_per_atom": -3.151, "structure_is_from": "the Materials Project"}, {"formula": "BaZn13", "space_group": "Fm-3c", "share_of_atoms": 0.143, "formation_energy_eV_per_atom": -0.216, "structure_is_from": "the Materials Project"}, {"formula": "BaZn2P2", "space_group": "Pnma", "share_of_atoms": 0.14, "formation_energy_eV_per_atom": -0.845, "structure_is_by_analogy": true}, {"formula": "Ba2ZnP2", "space_group": "Ibam", "share_of_atoms": 0.128, "formation_energy_eV_per_atom": -1.106, "structure_is_by_analogy": true}], "energy_above_that_mixture_meV_per_atom": 37}, "structure": {"cell": {"a": 12.127, "b": 4.076, "c": 7.43, "beta": 122.44}, "sites": [["Ba", "2a", 0, 0, 0], ["Ba", "2a", 0.0906, 0, 0.5762], ["Zn", "2a", 0.3505, 0, 0.1974], ["Zn", "2a", 0.7364, 0, 0.3608], ["As", "2a", 0.355, 0, 0.5588], ["P", "2a", 0.7386, 0, 0.023], ["O", "2a", 0.5437, 0, 0.2831]], "relaxed_in": "r²SCAN", "before_relaxation": {"source": "a calculated one from the Open Quantum Materials Database", "space_group": "Cm", "cell": {"a": 12.226, "b": 4.089, "c": 7.48, "beta": 122.45}, "sites": [["Ba", "2a", 0, 0, 0], ["Ba", "2a", 0.0948, 0, 0.5789], ["Zn", "2a", 0.3503, 0, 0.1997], ["Zn", "2a", 0.7386, 0, 0.361], ["As", "2a", 0.3601, 0, 0.5648], ["P", "2a", 0.7383, 0, 0.0205], ["O", "2a", 0.5461, 0, 0.2862]]}}, "notes_on_the_results": {"notes": ["Through its 2 As, 3 P and 2 O, Ba1 shares faces with 3 Ba, edges with 5 Ba and 6 Zn, and corners with 6 Ba and 7 Zn. Through its 3 As, 2 P and 2 O, Ba2 shares faces with 3 Ba, edges with 5 Ba and 6 Zn, and corners with 6 Ba and 7 Zn. Through its 1 As, 2 P and 1 O, Zn1 shares edges with 6 Ba and 2 Zn, and corners with 7 Ba and 3 Zn (Zn–P/O–Zn 116 to 178°). Through its 2 As, 1 P and 1 O, Zn2 shares edges with 6 Ba and 2 Zn, and corners with 7 Ba and 3 Zn (Zn–As/O–Zn 111 to 178°).", "The formation energy is relative to bcc Ba, hcp Zn, black As (not its usual form), black P (measured enthalpies usually start from red P or else from white P, which lies higher) and O₂ molecules.", "No moments survive from a start with parallel spins.", "The band gap is indirect, from Γ to the zone-boundary point k = (1, 0, 0). The least direct gap lies at the zone-boundary point k = (1, 0, 0). Here k is in the reciprocal axes of the conventional cell."]}, "run_times": {"relaxation_and_ground_state": ["The learned potential PET-MAD, first guess at the structure, which DFT may not use (7 atoms): 13 s on 4 vCPUs (AMD EPYC).", "r²SCAN single point, 2 runs (7 atoms): 15 s (60 k-points, spin-polarised) and 24 s (240 k-points) on 4 vCPUs (AMD EPYC).", "r²SCAN relaxation (7 atoms, 60 k-points, 6 steps): 21 s on 4 vCPUs (AMD EPYC).", "r²SCAN single point with band energies, 2 runs (7 atoms, 60 k-points): 11 s (bands at 11 k-points) and 28 s (bands at 110 k-points) on 4 vCPUs (AMD EPYC).", "Together these used 7.5 vCPU-minutes."]}}